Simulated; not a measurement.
{"series": "a molecule that takes the H off one passivated site (at H132, a dangling bond on Si, backed by three Si (a centre of the Pb family)) in a stack of SiO₂ on Si(001), by the molecule", "what_changes": "the molecule", "about": "These values are gathered from the members' own records, and the series may have further members that aren't given here. A pair of members is compared in the methods that have both. The methods disagree on it if two put it in opposite orders, each by more than any stated margin, and it's otherwise too close to tell if one is within that margin. Signs are counted likewise. A percentage is null where the mean size is within the margin. Agreement between methods doesn't show that they're right.", "quantities": [{"quantity": "the barrier from the start, in eV", "methods_and_checks": [{"for": ["HF"], "about": "Plane-wave PAW DFT, with waves that fade out about a cutoff of 510 eV and end at 561, the one k-point (¼, ¼, ¼) and 0.01 eV of Gaussian smearing. A learned potential proposed each route, and r²SCAN and HSE06 each relaxed its ends and its elastic band, unless a member's note says otherwise. The other hybrids are single points on HSE06's path, and the other functionals on r²SCAN's. Each member has its own lowest route, so the partner atoms can differ, as well as what the series changes. A route has a start and an end. Each is this route's own local minimum, with the reactants or the products side by side, and their lowest form can lie well under it. A site alone was relaxed once from the clean stack's structure, with no search for lower forms. Against 10 measured activation energies of H₂'s reaction with dangling bonds and of the H's loss, with zero-point terms, HSE06 was 0.35 eV off on average (16% of their size). That missed our marks, but beat predicting no change between like cases. The others' mean misses were: HISS 0.36 eV (17%), r²SCAN 0.39 eV (18%). At the Si and Ge of a channel, its barriers counted from H₂ in the gas were on average 0.33 eV too low (21%), and its energies to free an H atom 0.48 eV too high (18%). Some of the measured barriers count from H₂ dissolved in the oxide, which could move that first error by 0.1 eV (6%) either way. Those are all in Si, SiGe, SiC or SiO₂, and no other material's, passivant's or step's energy was checked."}, {"for": ["H₂", "H₂O"], "about": "Plane-wave PAW DFT, with waves that fade out about a cutoff of 510 eV and end at 561, the one k-point (¼, ¼, ¼) and 0.01 eV of Gaussian smearing. A learned potential proposed each route, and r²SCAN and HSE06 each relaxed its ends and its elastic band, unless a member's note says otherwise. The other hybrids are single points on HSE06's path, and the other functionals on r²SCAN's. Each member has its own lowest route, so the partner atoms can differ, as well as what the series changes. A route has a start and an end. Each is this route's own local minimum, with the reactants or the products side by side, and their lowest form can lie well under it. Against 10 measured activation energies of H₂'s reaction with dangling bonds and of the H's loss, with zero-point terms, HSE06 was 0.35 eV off on average (16% of their size). That missed our marks, but beat predicting no change between like cases. The others' mean misses were: HISS 0.36 eV (17%), r²SCAN 0.39 eV (18%). At the Si and Ge of a channel, its barriers counted from H₂ in the gas were on average 0.33 eV too low (21%), and its energies to free an H atom 0.48 eV too high (18%). Some of the measured barriers count from H₂ dissolved in the oxide, which could move that first error by 0.1 eV (6%) either way. Those are all in Si, SiGe, SiC or SiO₂, and no other material's, passivant's or step's energy was checked."}], "members": [{"member": "HF", "HSE06": 1.5, "HISS": 1.64, "r²SCAN": 1.41, "r²SCAN+rVV10": 1.42, "RPBE": 1.24}, {"member": "H₂", "HSE06": 2.66, "HISS": 2.85, "r²SCAN": 2.64, "r²SCAN+rVV10": 2.64, "RPBE": 2.55}, {"member": "H₂O", "note": "In r²SCAN another route's start, with the reactants placed otherwise, lies 0.35 eV under this one's, so the barrier from there is that much higher.", "HSE06": 1.34, "HISS": 1.52, "r²SCAN": 1.29, "r²SCAN+rVV10": 1.28, "RPBE": 1.13}], "agreement": {"margin": 0.05, "all methods": {"on_each_member's_sign": {"agree": 3, "disagree": 0}, "on_each_pair's_order": {"agree": 3, "disagree": 0}}, "HISS against HSE06": {"on_each_member's_sign": {"agree": 3, "disagree": 0}, "on_each_pair's_order": {"agree": 3, "disagree": 0}, "mean_difference": 0.17, "mean_absolute_difference_as_percent_of_the_mean_size": 9.3, "mean_absolute_difference_in_changes_between_members_as_percent_of_their_mean_size": 3.8}, "r²SCAN against HSE06": {"on_each_member's_sign": {"agree": 3, "disagree": 0}, "on_each_pair's_order": {"agree": 3, "disagree": 0}, "mean_difference": -0.0533, "mean_absolute_difference_as_percent_of_the_mean_size": 2.9, "mean_absolute_difference_in_changes_between_members_as_percent_of_their_mean_size": 5.3}, "r²SCAN+rVV10 against HSE06": {"on_each_member's_sign": {"agree": 3, "disagree": 0}, "on_each_pair's_order": {"agree": 3, "disagree": 0}, "mean_difference": -0.0533, "mean_absolute_difference_as_percent_of_the_mean_size": 2.9, "mean_absolute_difference_in_changes_between_members_as_percent_of_their_mean_size": 4.5}, "RPBE against HSE06": {"on_each_member's_sign": {"agree": 3, "disagree": 0}, "on_each_pair's_order": {"agree": 3, "disagree": 0}, "mean_difference": -0.193, "mean_absolute_difference_as_percent_of_the_mean_size": 10.5, "mean_absolute_difference_in_changes_between_members_as_percent_of_their_mean_size": 11.4}}}, {"quantity": "the reverse barrier, in eV", "methods_and_checks": [{"for": ["HF"], "about": "Plane-wave PAW DFT, with waves that fade out about a cutoff of 510 eV and end at 561, the one k-point (¼, ¼, ¼) and 0.01 eV of Gaussian smearing. A learned potential proposed each route, and r²SCAN and HSE06 each relaxed its ends and its elastic band, unless a member's note says otherwise. The other hybrids are single points on HSE06's path, and the other functionals on r²SCAN's. Each member has its own lowest route, so the partner atoms can differ, as well as what the series changes. A route has a start and an end. Each is this route's own local minimum, with the reactants or the products side by side, and their lowest form can lie well under it. A site alone was relaxed once from the clean stack's structure, with no search for lower forms. Against 10 measured activation energies of H₂'s reaction with dangling bonds and of the H's loss, with zero-point terms, HSE06 was 0.35 eV off on average (16% of their size). That missed our marks, but beat predicting no change between like cases. The others' mean misses were: HISS 0.36 eV (17%), r²SCAN 0.39 eV (18%). At the Si and Ge of a channel, its barriers counted from H₂ in the gas were on average 0.33 eV too low (21%), and its energies to free an H atom 0.48 eV too high (18%). Some of the measured barriers count from H₂ dissolved in the oxide, which could move that first error by 0.1 eV (6%) either way. Those are all in Si, SiGe, SiC or SiO₂, and no other material's, passivant's or step's energy was checked."}, {"for": ["H₂", "H₂O"], "about": "Plane-wave PAW DFT, with waves that fade out about a cutoff of 510 eV and end at 561, the one k-point (¼, ¼, ¼) and 0.01 eV of Gaussian smearing. A learned potential proposed each route, and r²SCAN and HSE06 each relaxed its ends and its elastic band, unless a member's note says otherwise. The other hybrids are single points on HSE06's path, and the other functionals on r²SCAN's. Each member has its own lowest route, so the partner atoms can differ, as well as what the series changes. A route has a start and an end. Each is this route's own local minimum, with the reactants or the products side by side, and their lowest form can lie well under it. Against 10 measured activation energies of H₂'s reaction with dangling bonds and of the H's loss, with zero-point terms, HSE06 was 0.35 eV off on average (16% of their size). That missed our marks, but beat predicting no change between like cases. The others' mean misses were: HISS 0.36 eV (17%), r²SCAN 0.39 eV (18%). At the Si and Ge of a channel, its barriers counted from H₂ in the gas were on average 0.33 eV too low (21%), and its energies to free an H atom 0.48 eV too high (18%). Some of the measured barriers count from H₂ dissolved in the oxide, which could move that first error by 0.1 eV (6%) either way. Those are all in Si, SiGe, SiC or SiO₂, and no other material's, passivant's or step's energy was checked."}], "members": [{"member": "HF", "HSE06": 2.24, "HISS": 2.42, "r²SCAN": 2.24, "r²SCAN+rVV10": 2.23, "RPBE": 2.12}, {"member": "H₂", "HSE06": 2.52, "HISS": 2.73, "r²SCAN": 2.5, "r²SCAN+rVV10": 2.49, "RPBE": 2.37}, {"member": "H₂O", "note": "In r²SCAN another route's start, with the reactants placed otherwise, lies 0.35 eV under this one's, so the barrier from there is that much higher.", "HSE06": 1.95, "HISS": 2.14, "r²SCAN": 1.98, "r²SCAN+rVV10": 1.97, "RPBE": 1.9}], "agreement": {"margin": 0.05, "all methods": {"on_each_member's_sign": {"agree": 3, "disagree": 0}, "on_each_pair's_order": {"agree": 3, "disagree": 0}}, "HISS against HSE06": {"on_each_member's_sign": {"agree": 3, "disagree": 0}, "on_each_pair's_order": {"agree": 3, "disagree": 0}, "mean_difference": 0.193, "mean_absolute_difference_as_percent_of_the_mean_size": 8.6, "mean_absolute_difference_in_changes_between_members_as_percent_of_their_mean_size": 5.3}, "r²SCAN against HSE06": {"on_each_member's_sign": {"agree": 3, "disagree": 0}, "on_each_pair's_order": {"agree": 3, "disagree": 0}, "mean_difference": 0.00333, "mean_absolute_difference_as_percent_of_the_mean_size": 0.7, "mean_absolute_difference_in_changes_between_members_as_percent_of_their_mean_size": 8.8}, "r²SCAN+rVV10 against HSE06": {"on_each_member's_sign": {"agree": 3, "disagree": 0}, "on_each_pair's_order": {"agree": 3, "disagree": 0}, "mean_difference": -0.00667, "mean_absolute_difference_as_percent_of_the_mean_size": 0.9, "mean_absolute_difference_in_changes_between_members_as_percent_of_their_mean_size": 8.8}, "RPBE against HSE06": {"on_each_member's_sign": {"agree": 3, "disagree": 0}, "on_each_pair's_order": {"agree": 3, "disagree": 0}, "mean_difference": -0.107, "mean_absolute_difference_as_percent_of_the_mean_size": 4.8, "mean_absolute_difference_in_changes_between_members_as_percent_of_their_mean_size": 17.5}}}, {"quantity": "the reaction energy, in eV", "methods_and_checks": [{"for": ["HF"], "about": "Plane-wave PAW DFT, with waves that fade out about a cutoff of 510 eV and end at 561, the one k-point (¼, ¼, ¼) and 0.01 eV of Gaussian smearing. A learned potential proposed each route, and r²SCAN and HSE06 each relaxed its ends and its elastic band, unless a member's note says otherwise. The other hybrids are single points on HSE06's path, and the other functionals on r²SCAN's. Each member has its own lowest route, so the partner atoms can differ, as well as what the series changes. A route has a start and an end. Each is this route's own local minimum, with the reactants or the products side by side, and their lowest form can lie well under it. A site alone was relaxed once from the clean stack's structure, with no search for lower forms. Against 10 measured activation energies of H₂'s reaction with dangling bonds and of the H's loss, with zero-point terms, HSE06 was 0.35 eV off on average (16% of their size). That missed our marks, but beat predicting no change between like cases. The others' mean misses were: HISS 0.36 eV (17%), r²SCAN 0.39 eV (18%). At the Si and Ge of a channel, its barriers counted from H₂ in the gas were on average 0.33 eV too low (21%), and its energies to free an H atom 0.48 eV too high (18%). Some of the measured barriers count from H₂ dissolved in the oxide, which could move that first error by 0.1 eV (6%) either way. Those are all in Si, SiGe, SiC or SiO₂, and no other material's, passivant's or step's energy was checked."}, {"for": ["H₂", "H₂O"], "about": "Plane-wave PAW DFT, with waves that fade out about a cutoff of 510 eV and end at 561, the one k-point (¼, ¼, ¼) and 0.01 eV of Gaussian smearing. A learned potential proposed each route, and r²SCAN and HSE06 each relaxed its ends and its elastic band, unless a member's note says otherwise. The other hybrids are single points on HSE06's path, and the other functionals on r²SCAN's. Each member has its own lowest route, so the partner atoms can differ, as well as what the series changes. A route has a start and an end. Each is this route's own local minimum, with the reactants or the products side by side, and their lowest form can lie well under it. Against 10 measured activation energies of H₂'s reaction with dangling bonds and of the H's loss, with zero-point terms, HSE06 was 0.35 eV off on average (16% of their size). That missed our marks, but beat predicting no change between like cases. The others' mean misses were: HISS 0.36 eV (17%), r²SCAN 0.39 eV (18%). At the Si and Ge of a channel, its barriers counted from H₂ in the gas were on average 0.33 eV too low (21%), and its energies to free an H atom 0.48 eV too high (18%). Some of the measured barriers count from H₂ dissolved in the oxide, which could move that first error by 0.1 eV (6%) either way. Those are all in Si, SiGe, SiC or SiO₂, and no other material's, passivant's or step's energy was checked."}], "members": [{"member": "HF", "HSE06": -0.74, "HISS": -0.78, "r²SCAN": -0.83, "r²SCAN+rVV10": -0.82, "RPBE": -0.88}, {"member": "H₂", "HSE06": 0.14, "HISS": 0.12, "r²SCAN": 0.14, "r²SCAN+rVV10": 0.15, "RPBE": 0.18}, {"member": "H₂O", "note": "In r²SCAN another route's start, with the reactants placed otherwise, lies 0.35 eV under this one's, so the barrier from there is that much higher.", "HSE06": -0.61, "HISS": -0.61, "r²SCAN": -0.68, "r²SCAN+rVV10": -0.68, "RPBE": -0.76}], "agreement": {"margin": 0.05, "all methods": {"on_each_member's_sign": {"agree": 3, "disagree": 0}, "on_each_pair's_order": {"agree": 3, "disagree": 0}}, "HISS against HSE06": {"on_each_member's_sign": {"agree": 3, "disagree": 0}, "on_each_pair's_order": {"agree": 3, "disagree": 0}, "mean_difference": -0.02, "mean_absolute_difference_as_percent_of_the_mean_size": 4.0, "mean_absolute_difference_in_changes_between_members_as_percent_of_their_mean_size": 4.5}, "r²SCAN against HSE06": {"on_each_member's_sign": {"agree": 3, "disagree": 0}, "on_each_pair's_order": {"agree": 3, "disagree": 0}, "mean_difference": -0.0533, "mean_absolute_difference_as_percent_of_the_mean_size": 10.7, "mean_absolute_difference_in_changes_between_members_as_percent_of_their_mean_size": 10.2}, "r²SCAN+rVV10 against HSE06": {"on_each_member's_sign": {"agree": 3, "disagree": 0}, "on_each_pair's_order": {"agree": 3, "disagree": 0}, "mean_difference": -0.0467, "mean_absolute_difference_as_percent_of_the_mean_size": 10.7, "mean_absolute_difference_in_changes_between_members_as_percent_of_their_mean_size": 10.2}, "RPBE against HSE06": {"on_each_member's_sign": {"agree": 3, "disagree": 0}, "on_each_pair's_order": {"agree": 3, "disagree": 0}, "mean_difference": -0.0833, "mean_absolute_difference_as_percent_of_the_mean_size": 22.1, "mean_absolute_difference_in_changes_between_members_as_percent_of_their_mean_size": 21.6}}}, {"quantity": "the top's height over the separated reactants, with the site neutral, any molecule in the gas and any carrier at the band edge of Si, in eV", "methods_and_checks": [{"for": ["HF"], "about": "Plane-wave PAW DFT, with waves that fade out about a cutoff of 510 eV and end at 561, the one k-point (¼, ¼, ¼) and 0.01 eV of Gaussian smearing. A learned potential proposed each route, and r²SCAN and HSE06 each relaxed its ends and its elastic band, unless a member's note says otherwise. The other hybrids are single points on HSE06's path, and the other functionals on r²SCAN's. Each member has its own lowest route, so the partner atoms can differ, as well as what the series changes. A route has a start and an end. Each is this route's own local minimum, with the reactants or the products side by side, and their lowest form can lie well under it. A site alone was relaxed once from the clean stack's structure, with no search for lower forms. Against 10 measured activation energies of H₂'s reaction with dangling bonds and of the H's loss, with zero-point terms, HSE06 was 0.35 eV off on average (16% of their size). That missed our marks, but beat predicting no change between like cases. The others' mean misses were: HISS 0.36 eV (17%), r²SCAN 0.39 eV (18%). At the Si and Ge of a channel, its barriers counted from H₂ in the gas were on average 0.33 eV too low (21%), and its energies to free an H atom 0.48 eV too high (18%). Some of the measured barriers count from H₂ dissolved in the oxide, which could move that first error by 0.1 eV (6%) either way. Those are all in Si, SiGe, SiC or SiO₂, and no other material's, passivant's or step's energy was checked."}, {"for": ["H₂", "H₂O"], "about": "Plane-wave PAW DFT, with waves that fade out about a cutoff of 510 eV and end at 561, the one k-point (¼, ¼, ¼) and 0.01 eV of Gaussian smearing. A learned potential proposed each route, and r²SCAN and HSE06 each relaxed its ends and its elastic band, unless a member's note says otherwise. The other hybrids are single points on HSE06's path, and the other functionals on r²SCAN's. Each member has its own lowest route, so the partner atoms can differ, as well as what the series changes. A route has a start and an end. Each is this route's own local minimum, with the reactants or the products side by side, and their lowest form can lie well under it. Against 10 measured activation energies of H₂'s reaction with dangling bonds and of the H's loss, with zero-point terms, HSE06 was 0.35 eV off on average (16% of their size). That missed our marks, but beat predicting no change between like cases. The others' mean misses were: HISS 0.36 eV (17%), r²SCAN 0.39 eV (18%). At the Si and Ge of a channel, its barriers counted from H₂ in the gas were on average 0.33 eV too low (21%), and its energies to free an H atom 0.48 eV too high (18%). Some of the measured barriers count from H₂ dissolved in the oxide, which could move that first error by 0.1 eV (6%) either way. Those are all in Si, SiGe, SiC or SiO₂, and no other material's, passivant's or step's energy was checked."}], "members": [{"member": "HF", "HSE06": 1.64, "HISS": 1.74, "r²SCAN": 1.38, "r²SCAN+rVV10": 1.23, "RPBE": 1.76}, {"member": "H₂", "HSE06": 2.83, "HISS": 2.98, "r²SCAN": 2.74, "r²SCAN+rVV10": 2.64, "RPBE": 2.94}, {"member": "H₂O", "note": "In r²SCAN another route's start, with the reactants placed otherwise, lies 0.35 eV under this one's, so the barrier from there is that much higher.", "HSE06": 1.73, "HISS": 1.85, "r²SCAN": 1.47, "r²SCAN+rVV10": 1.25, "RPBE": 1.98}], "agreement": {"margin": 0.05, "all methods": {"on_each_member's_sign": {"agree": 3, "disagree": 0}, "on_each_pair's_order": {"agree": 2, "disagree": 0, "too_close_to_tell": 1}}, "HISS against HSE06": {"on_each_member's_sign": {"agree": 3, "disagree": 0}, "on_each_pair's_order": {"agree": 3, "disagree": 0}, "mean_difference": 0.123, "mean_absolute_difference_as_percent_of_the_mean_size": 6.0, "mean_absolute_difference_in_changes_between_members_as_percent_of_their_mean_size": 4.2}, "r²SCAN against HSE06": {"on_each_member's_sign": {"agree": 3, "disagree": 0}, "on_each_pair's_order": {"agree": 3, "disagree": 0}, "mean_difference": -0.203, "mean_absolute_difference_as_percent_of_the_mean_size": 9.8, "mean_absolute_difference_in_changes_between_members_as_percent_of_their_mean_size": 14.3}, "r²SCAN+rVV10 against HSE06": {"on_each_member's_sign": {"agree": 3, "disagree": 0}, "on_each_pair's_order": {"agree": 2, "disagree": 0, "too_close_to_tell": 1}, "mean_difference": -0.36, "mean_absolute_difference_as_percent_of_the_mean_size": 17.4, "mean_absolute_difference_in_changes_between_members_as_percent_of_their_mean_size": 24.4}, "RPBE against HSE06": {"on_each_member's_sign": {"agree": 3, "disagree": 0}, "on_each_pair's_order": {"agree": 3, "disagree": 0}, "mean_difference": 0.16, "mean_absolute_difference_as_percent_of_the_mean_size": 7.7, "mean_absolute_difference_in_changes_between_members_as_percent_of_their_mean_size": 11.8}}}]}